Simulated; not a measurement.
{"material": "amorphous SiO₂/largely crystalline HfO₂ with an oxide layer of 75% Y and 25% Tl", "family": "dipole layers between amorphous silica and largely crystalline hafnia", "design": {"dopant": "Tl", "codopant": "Y", "share": 75}, "added_cations_1e14_per_cm2": {"Tl": 1.81, "Y": 5.44}, "method": "Learned potentials made this structure. NEP89 quenched the two films, and PET-MAD relaxed them, and then, with every mass set to 25 u, melted the middle of the stack at 5000 K, held it at 3200 K for 4.5 ps, cooled it to 1400 K in 9 ps and then to 100 K, and relaxed it. r²SCAN at 500 eV (PAW, Γ point, dipole correction) then relaxed it for up to 12 steps, towards 0.12 eV/Å. Atoms tagged 0 stayed where the potentials put them, and those tagged 2 moved as one body. The undoped stacks' and crystalline oxides' values were calculated beforehand in the DFT code, with the same PAW files. A threshold shift is the vacuum step of a blank, which is the same stack with a layer of HfO₂, less this stack's.", "check_against_measurements": "This method missed its check: for six elements, differences between mean shifts were 0.32 V off, where 0.25 was allowed and predicting no change gives 0.44. That supports a large change's direction, and not its size. The other quantities are unchecked. No measured shift was compared for Tl. Measured with Y alone, in other stacks: −0.14 V for 0.1 nm of its oxide, and −0.22 V for 0.7 nm (Zheng et al., IEEE Transactions on Electron Devices, 2022).", "limits": "There is no silicon channel, gate metal or fixed charge, and the layer was put at the interface by hand. The potentials have no explicit long-range electrostatics. PET-MAD's energies favour large dipoles more than r²SCAN's do, so it probably exaggerates differences between layers. The slab's free faces can set its gap. The melt's height is fixed by an assumed volume for each oxide, which the added thickness mostly repeats.", "note": "This is one small glass. Its step scatters from glass to glass by 0.6 to 1.2 V, depending on the layer, so only the mean of many is a prediction. A state's shares are as the DFT code divides it among the atoms, and another division would give other shares.", "zero_of_the_shifts": "The blank only adds HfO₂ to HfO₂, which should shift nothing, yet its vacuum step lies 0.26 ± 0.05 V from that of the stack with no layer, for an unknown cause. So the zero of these shifts is unsure by about that much, and those from the blank were mostly more negative than the measured ones.", "threshold_shift_of_all_cells_V": {"mean": -0.614, "standard_error": 0.071, "cells": 126, "mean_from_the_stack_with_no_layer": -0.345}, "r2SCAN": {"vacuum_step_hafnia_less_silica_eV": -0.504, "slab_gap_eV": 4.203, "highest_filled_state_shares": {"Si": 0.0, "O": 0.95, "Hf": 0.05, "Tl": 0.0, "Y": 0.0}, "lowest_empty_state_shares": {"Si": 0.06, "O": 0.35, "Hf": 0.0, "Tl": 0.57, "Y": 0.01}, "threshold_shift_V": -1.579, "largest_force_left_eV_per_angstrom": 0.112, "dopants": {"Tl": {"effective_coordination_number": 2.85, "oxygen_bond_angstrom": 2.612, "share_of_its_oxygens_on_Si": 1.0, "share_of_its_oxygens_on_Hf": 0.0}, "Y": {"effective_coordination_number": 4.94, "oxygen_bond_angstrom": 2.236, "share_of_its_oxygens_on_Si": 0.5, "share_of_its_oxygens_on_Hf": 0.54}}, "Si_O_Si_bridges": 42, "oxygens_on_one_Si": 12, "O_O_bonds": 0}, "structure_from_the_learned_potentials": {"cell_angstrom": [10.5, 10.5, 29.0], "elements": "Si Si Si O O Si O Si O O O O O Si O Si O Si O O O Si O O Si O O O O O Si Si Si O Si Si O Si O O O O Si O Si O O O O O Si Si O O O Si Si O O O Si O O Si O O O O O O O O Hf O O O Hf O O O O O O O O O O O Hf Hf O O O O Hf O Hf Hf Hf Hf Hf O O O O Hf O Hf O Hf Hf O O O O Hf O O Hf O Hf Hf Hf O O Hf Hf O Hf Hf O O O O Hf O O O O O O O O O O O Tl Y O O O Y O O Y Y Y Y O Tl O O", "tags": "100000100111101010100010000011111100110000011010001111111110111101101000122212212212222111111221112121211212122211211122211221112212212111221221111111111111111111", "positions_angstrom": [[4.225, 7.541, 11.306], [4.351, 6.326, 8.692], [2.448, 8.462, 7.843], [2.838, 4.144, 6.003], [7.627, 9.33, 5.146], [5.653, 1.527, 7.593], [5.187, 0.708, 8.96], [7.677, 0.293, 5.84], [6.146, 0.677, 6.273], [0.065, 6.711, 14.762], [7.326, 6.17, 13.691], [4.303, 6.263, 10.304], [2.922, 0.202, 10.448], [7.079, 5.138, 5.946], [5.259, 7.521, 12.525], [1.261, 4.443, 6.253], [1.849, 5.21, 10.19], [0.442, 7.311, 6.194], [4.643, 8.877, 10.424], [1.574, 8.473, 6.46], [0.241, 3.421, 5.452], [9.214, 2.897, 5.768], [9.536, 4.304, 13.93], [8.537, 1.519, 5.109], [8.112, 7.9, 5.776], [5.745, 7.101, 8.534], [7.882, 7.853, 7.397], [10.353, 6.924, 7.645], [0.639, 2.838, 10.139], [10.108, 1.181, 11.983], [9.854, 6.589, 9.24], [1.519, 9.833, 10.275], [8.863, 3.486, 15.261], [9.801, 4.984, 9.533], [7.291, 6.694, 8.386], [4.309, 4.074, 6.682], [4.765, 5.965, 14.555], [5.908, 6.91, 13.929], [3.362, 9.729, 8.191], [4.557, 2.524, 6.994], [8.149, 4.062, 5.384], [8.451, 0.153, 7.258], [8.473, 1.536, 8.126], [1.01, 9.529, 11.765], [4.128, 10.141, 9.531], [7.405, 5.312, 7.537], [1.62, 8.553, 9.256], [3.285, 7.091, 7.758], [7.002, 2.208, 8.196], [9.685, 7.836, 5.341], [3.074, 1.102, 14.264], [0.341, 5.307, 14.039], [8.28, 6.888, 9.625], [0.164, 7.135, 10.541], [0.147, 10.024, 14.2], [0.634, 0.206, 12.86], [10.26, 1.505, 10.406], [8.815, 1.526, 9.703], [1.492, 4.579, 14.921], [4.376, 4.826, 8.116], [1.423, 6.376, 11.27], [8.909, 4.735, 16.361], [0.886, 5.565, 12.54], [0.747, 4.268, 9.441], [0.984, 4.418, 7.873], [0.484, 0.329, 9.561], [3.995, 2.438, 14.205], [9.368, 2.627, 7.366], [1.938, 1.163, 13.092], [7.318, 6.586, 5.211], [1.026, 5.926, 5.615], [5.529, 4.662, 5.756], [1.367, 9.984, 19.784], [3.763, 6.435, 22.068], [6.25, 1.188, 23.827], [3.763, 9.934, 22.07], [6.614, 2.98, 19.751], [6.293, 6.435, 21.871], [1.046, 6.431, 21.892], [5.178, 4.695, 20.235], [6.25, 4.686, 23.825], [3.451, 1.181, 23.888], [5.184, 1.136, 20.072], [8.69, 8.183, 23.891], [1.005, 4.681, 23.848], [6.25, 8.191, 23.821], [9.02, 2.928, 22.076], [8.064, 10.026, 18.257], [6.576, 9.902, 19.724], [3.8, 8.096, 18.51], [5.101, 8.149, 20.217], [10.387, 4.657, 20.221], [5.103, 6.414, 18.234], [6.292, 9.942, 21.867], [2.302, 6.432, 23.471], [7.648, 8.18, 19.983], [1.257, 6.382, 19.758], [9.137, 4.74, 18.457], [10.138, 1.18, 22.371], [9.145, 1.231, 18.615], [7.543, 9.933, 23.455], [2.387, 8.137, 19.946], [1.047, 9.933, 21.89], [5.318, 3.122, 18.213], [2.428, 4.655, 19.98], [2.302, 2.93, 23.471], [0.104, 3.015, 18.212], [10.135, 4.68, 22.373], [7.675, 4.778, 19.875], [7.543, 6.432, 23.458], [2.302, 9.932, 23.472], [9.019, 9.931, 22.074], [10.402, 8.275, 20.165], [2.448, 1.172, 20.096], [6.295, 2.931, 21.868], [1.349, 2.899, 19.831], [2.597, 6.348, 18.081], [7.688, 1.201, 20.051], [7.543, 2.929, 23.457], [3.45, 8.182, 23.887], [4.881, 4.684, 22.352], [3.903, 4.679, 18.555], [6.506, 6.488, 19.703], [1.047, 2.926, 21.889], [3.766, 2.933, 22.072], [9.156, 8.22, 18.506], [3.979, 1.142, 18.444], [5.317, 9.557, 18.124], [4.88, 8.186, 22.349], [4.882, 1.184, 22.351], [4.861, 1.134, 16.598], [1.006, 8.183, 23.848], [8.689, 4.679, 23.889], [10.401, 6.408, 18.307], [10.136, 8.182, 22.373], [8.05, 2.901, 18.229], [10.387, 1.219, 20.226], [2.72, 2.763, 18.222], [1.006, 1.184, 23.848], [8.692, 1.179, 23.89], [0.166, 10.224, 18.128], [9.02, 6.432, 22.079], [3.449, 4.684, 23.886], [2.792, 9.977, 18.244], [9.877, 2.33, 15.716], [3.674, 4.372, 16.54], [7.685, 4.423, 12.101], [1.412, 2.896, 16.328], [2.644, 7.373, 11.735], [3.232, 8.291, 16.308], [4.082, 10.347, 14.021], [4.992, 9.559, 15.841], [7.343, 3.095, 14.905], [2.208, 0.947, 15.671], [5.342, 3.107, 15.824], [2.952, 6.15, 15.659], [8.493, 6.851, 15.573], [0.954, 9.492, 16.093], [6.374, 8.086, 14.991], [5.523, 1.24, 12.439], [9.563, 8.435, 16.551], [7.909, 6.589, 18.007]]}, "structure_after_r2SCAN": {"cell_angstrom": [10.5, 10.5, 29.0], "elements": "Si Si Si O O Si O Si O O O O O Si O Si O Si O O O Si O O Si O O O O O Si Si Si O Si Si O Si O O O O Si O Si O O O O O Si Si O O O Si Si O O O Si O O Si O O O O O O O O Hf O O O Hf O O O O O O O O O O O Hf Hf O O O O Hf O Hf Hf Hf Hf Hf O O O O Hf O Hf O Hf Hf O O O O Hf O O Hf O Hf Hf Hf O O Hf Hf O Hf Hf O O O O Hf O O O O O O O O O O O Tl Y O O O Y O O Y Y Y Y O Tl O O", "tags": "100000100111101010100010000011111100110000011010001111111110111101101000122212212212222111111221112121211212122211211122211221112212212111221221111111111111111111", "positions_angstrom": [[4.116, 7.54, 11.313], [4.351, 6.326, 8.692], [2.448, 8.462, 7.843], [2.838, 4.144, 6.003], [7.627, 9.33, 5.146], [5.653, 1.527, 7.593], [5.191, 0.697, 8.948], [7.677, 0.293, 5.84], [6.146, 0.677, 6.273], [-0.564, 6.959, 14.474], [6.934, 6.282, 14.0], [4.251, 6.274, 10.299], [2.897, 0.288, 10.4], [7.079, 5.138, 5.946], [5.143, 7.606, 12.529], [1.261, 4.443, 6.253], [1.775, 5.136, 10.281], [0.442, 7.311, 6.194], [4.526, 8.873, 10.424], [1.574, 8.473, 6.46], [0.241, 3.421, 5.452], [9.214, 2.897, 5.768], [9.286, 4.33, 14.057], [8.537, 1.519, 5.109], [8.112, 7.9, 5.776], [5.745, 7.101, 8.534], [7.882, 7.853, 7.397], [10.353, 6.924, 7.645], [0.606, 2.781, 10.083], [10.035, 1.154, 11.965], [9.836, 6.574, 9.232], [1.523, 9.848, 10.295], [8.505, 3.752, 15.459], [9.77, 4.968, 9.503], [7.291, 6.694, 8.386], [4.309, 4.074, 6.682], [4.338, 6.42, 14.676], [5.599, 7.185, 14.061], [3.362, 9.729, 8.191], [4.557, 2.524, 6.994], [8.149, 4.062, 5.384], [8.451, 0.153, 7.258], [8.473, 1.536, 8.126], [1.107, 9.608, 11.828], [4.106, 10.16, 9.527], [7.405, 5.312, 7.537], [1.657, 8.558, 9.287], [3.285, 7.091, 7.758], [7.002, 2.208, 8.196], [9.685, 7.836, 5.341], [2.799, 1.506, 14.388], [-0.051, 5.518, 14.052], [8.274, 6.896, 9.619], [0.147, 7.133, 10.52], [0.173, 10.175, 14.245], [0.626, 0.3, 12.873], [10.214, 1.47, 10.399], [8.778, 1.505, 9.699], [1.072, 5.051, 15.139], [4.376, 4.826, 8.116], [1.316, 6.319, 11.328], [8.627, 5.092, 16.44], [0.674, 5.573, 12.594], [0.705, 4.236, 9.439], [0.984, 4.418, 7.873], [0.425, 0.269, 9.579], [3.694, 2.851, 14.263], [9.368, 2.627, 7.366], [1.824, 1.401, 13.073], [7.318, 6.586, 5.211], [1.026, 5.926, 5.615], [5.529, 4.662, 5.756], [0.948, 10.462, 19.884], [3.35, 6.896, 22.168], [5.838, 1.65, 23.927], [3.35, 10.396, 22.17], [6.219, 3.421, 19.857], [5.88, 6.897, 21.97], [0.633, 6.892, 21.992], [4.775, 5.148, 20.33], [5.837, 5.148, 23.925], [3.038, 1.642, 23.988], [4.791, 1.584, 20.187], [8.277, 8.644, 23.991], [0.592, 5.143, 23.948], [5.838, 8.653, 23.92], [8.607, 3.389, 22.176], [7.69, 10.451, 18.313], [6.209, 10.359, 19.833], [3.409, 8.555, 18.632], [4.704, 8.6, 20.318], [9.982, 5.12, 20.34], [4.717, 6.863, 18.334], [5.879, 10.403, 21.966], [1.889, 6.893, 23.571], [7.254, 8.621, 20.063], [0.866, 6.833, 19.868], [8.746, 5.178, 18.58], [9.725, 1.641, 22.471], [8.759, 1.697, 18.631], [7.13, 10.394, 23.555], [1.977, 8.604, 20.043], [0.634, 10.394, 21.99], [4.892, 3.522, 18.338], [2.029, 5.102, 20.085], [1.889, 3.392, 23.571], [-0.3, 3.52, 18.354], [9.722, 5.141, 22.473], [7.273, 5.233, 19.986], [7.13, 6.894, 23.558], [1.889, 10.394, 23.572], [8.607, 10.392, 22.174], [9.991, 8.754, 20.232], [2.063, 1.618, 20.206], [5.882, 3.392, 21.968], [0.948, 3.345, 19.952], [2.213, 6.799, 18.194], [7.3, 1.646, 20.1], [7.13, 3.39, 23.557], [3.037, 8.643, 23.987], [4.468, 5.146, 22.452], [3.509, 5.12, 18.671], [6.11, 6.936, 19.811], [0.634, 3.388, 21.989], [3.353, 3.395, 22.172], [8.769, 8.644, 18.575], [3.595, 1.583, 18.552], [4.916, 10.044, 18.26], [4.468, 8.647, 22.449], [4.47, 1.646, 22.451], [4.451, 1.55, 16.693], [0.593, 8.645, 23.948], [8.276, 5.14, 23.989], [10.02, 6.828, 18.42], [9.723, 8.644, 22.473], [7.624, 3.378, 18.319], [9.974, 1.683, 20.308], [2.303, 3.198, 18.32], [0.594, 1.645, 23.948], [8.28, 1.64, 23.99], [-0.198, 10.781, 18.197], [8.607, 6.893, 22.179], [3.036, 5.145, 23.986], [2.359, 10.428, 18.314], [9.395, 2.552, 16.086], [3.318, 4.808, 16.653], [7.247, 4.489, 12.484], [0.987, 3.339, 16.491], [2.556, 7.3, 11.77], [2.951, 8.739, 16.448], [3.811, 10.738, 14.24], [4.771, 9.945, 15.976], [6.986, 3.412, 15.051], [1.825, 1.473, 15.715], [4.967, 3.507, 15.941], [2.586, 6.598, 15.816], [8.18, 7.232, 15.658], [0.734, 9.986, 16.294], [6.098, 8.437, 15.011], [4.87, 1.595, 12.281], [9.366, 8.799, 16.653], [7.532, 7.019, 18.074]]}, "run_times": ["melt and quench of 2 cells with the learned potential PET-MAD, 64 runs (162 atoms): 1,993 to 5,493 s each on 4 vCPUs (AMD EPYC, Intel Xeon).", "r²SCAN relaxation, 126 runs (162 atoms): 98 to 1,571 s each on 16 vCPUs (AMD EPYC, Intel Xeon).", "HSE06 single point, 3 runs (162 atoms): 834 to 1,563 s each on 16 vCPUs (Intel Xeon)."]}